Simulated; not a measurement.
{"material": "amorphous SiO₂/largely crystalline HfO₂ with an oxide layer of 50% Tb and 50% W", "family": "dipole layers between amorphous silica and largely crystalline hafnia", "design": {"dopant": "W", "codopant": "Tb", "share": 50}, "added_cations_1e14_per_cm2": {"Tb": 3.63, "W": 3.63}, "method": "Learned potentials made this structure. NEP89 quenched the two films, and PET-MAD relaxed them, and then, with every mass set to 25 u, melted the middle of the stack at 5000 K, held it at 3200 K for 4.5 ps, cooled it to 1400 K in 9 ps and then to 100 K, and relaxed it. r²SCAN in our DFT code at 500 eV (PAW, Γ point, dipole correction) then relaxed it for up to 12 steps, towards 0.12 eV/Å. Atoms tagged 0 stayed where the potentials put them, and those tagged 2 moved as one body. The undoped stacks' and crystalline oxides' values were calculated beforehand in our DFT code, with the same PAW files. A threshold shift is the vacuum step of a blank, which is the same stack with a layer of HfO₂, less this stack's. The learned potential is poor for open 4f shells, so it melted Y in place of Tb, and only the DFT relaxation tells the two apart. There Tb is trivalent, with its 4f electrons held in the core, so their levels are left out of the gap.", "check_against_measurements": "This method missed its check: for six elements, differences between mean shifts were 0.32 V off, where 0.25 was allowed and predicting no change gives 0.44. That supports a large change's direction, and not its size. The other quantities are unchecked. No measured shift was compared for Tb. No measured shift was compared for W.", "limits": "There is no silicon channel, gate metal or fixed charge, and the layer was put at the interface by hand. The potentials have no explicit long-range electrostatics. PET-MAD's energies favour large dipoles more than r²SCAN's do, so it probably exaggerates differences between layers. The slab's free faces can set its gap. The melt's height is fixed by an assumed volume for each oxide, which the added thickness mostly repeats.", "note": "This is one small glass. Its step scatters from glass to glass by 0.6 to 1.2 V, depending on the layer, so only the mean of many is a prediction. A state's shares are as our DFT code divides it among the atoms, and another division would give other shares.", "caution": "Some of these results are doubtful; see the notes after them.", "zero_of_the_shifts": "The blank only adds HfO₂ to HfO₂, which should shift nothing, yet its vacuum step lies 0.26 ± 0.05 V from that of the stack with no layer, for an unknown cause. So the zero of these shifts is unsure by about that much, and those from the blank were mostly more negative than the measured ones. This layer's mean shift is negative from the blank and positive from the stack with no layer, so the calculation doesn't show which way it moves a threshold.", "threshold_shift_of_all_cells_V": {"mean": -0.208, "standard_error": 0.063, "cells": 125, "mean_from_the_stack_with_no_layer": 0.048}, "r2SCAN": {"vacuum_step_hafnia_less_silica_eV": -1.469, "slab_gap_eV": 3.273, "highest_filled_state_shares": {"O": 0.95, "Si": 0.04, "Hf": 0.0, "W": 0.0, "Tb": 0.01}, "lowest_empty_state_shares": {"O": 0.38, "Si": 0.0, "Hf": 0.08, "W": 0.55, "Tb": 0.0}, "threshold_shift_V": 0.922, "largest_force_left_eV_per_angstrom": 0.08, "dopants": {"Tb": {"effective_coordination_number": 4.7, "oxygen_bond_angstrom": 2.237, "share_of_its_oxygens_on_Si": 0.43, "share_of_its_oxygens_on_Hf": 0.29}, "W": {"effective_coordination_number": 4.26, "oxygen_bond_angstrom": 1.808, "share_of_its_oxygens_on_Si": 0.11, "share_of_its_oxygens_on_Hf": 0.56}}, "Si_O_Si_bridges": 44, "oxygens_on_one_Si": 8, "O_O_bonds": 0}, "structure_from_the_learned_potentials": {"cell_angstrom": [10.5, 10.5, 30.0], "elements": "O O Si Si O O O O O Si O O O Si Si Si O O Si O Si O O Si O Si O Si O O O O O O O Si Si O Si O Si Si Si O O O Si Si O Si O O O O Si O O Si O O O O O O Si O O O O O Si O Hf O O O O Hf Hf Hf O O O O O Hf O Hf O Hf O O O O Hf Hf O O Hf O O O Hf Hf Hf O O O O Hf O O Hf O O Hf Hf O O O O O O O O Hf O Hf O O O O Hf O O O Hf Hf O Hf O O Hf O W O W Tb O O O O O O O W O O O O O O Tb O O W O Tb Tb O", "tags": "01011100010100111110101100111011011000000010000101000001101110110101001122121222111121212111222212121112122211222112112212211112111212212221121211111111111111111111111111", "positions_angstrom": [[4.548, 9.423, 6.219], [9.893, 3.511, 9.279], [1.286, 8.733, 8.828], [0.684, 2.58, 9.654], [5.445, 7.505, 13.273], [3.616, 1.75, 10.972], [8.358, 1.677, 8.389], [8.595, 7.397, 7.683], [8.01, 4.345, 7.494], [4.179, 5.657, 10.041], [7.079, 8.586, 5.73], [10.043, 9.936, 12.002], [4.397, 6.359, 8.606], [4.321, 5.8, 7.11], [8.494, 6.26, 11.665], [6.872, 1.122, 11.41], [9.04, 8.835, 9.841], [9.997, 3.19, 13.474], [0.021, 4.721, 13.401], [0.946, 1.65, 8.371], [9.348, 7.416, 9.105], [2.76, 8.645, 8.141], [6.348, 1.312, 9.853], [5.617, 6.177, 12.416], [8.089, 6.135, 5.503], [7.242, 4.876, 6.15], [8.516, 7.793, 12.193], [3.534, 2.752, 9.756], [1.2, 0.185, 21.072], [6.336, 0.711, 5.247], [5.18, 6.627, 10.904], [2.797, 5.851, 10.924], [6.229, 2.314, 7.287], [7.116, 5.59, 12.23], [0.543, 1.551, 10.9], [0.662, 1.818, 6.761], [0.393, 9.435, 6.154], [3.767, 2.085, 8.221], [6.037, 2.273, 5.689], [2.039, 2.406, 6.185], [8.977, 3.139, 7.958], [6.831, 1.205, 8.287], [0.912, 0.048, 11.39], [0.237, 0.528, 5.855], [6.647, 10.227, 7.666], [4.456, 2.57, 5.548], [3.451, 2.866, 6.804], [8.747, 9.189, 11.402], [1.895, 8.942, 5.712], [2.821, 5.634, 12.572], [9.952, 2.892, 6.676], [6.951, 3.549, 5.178], [3.434, 4.455, 7.086], [9.718, 8.455, 5.56], [8.378, 7.651, 6.095], [7.43, 10.088, 11.488], [2.031, 3.453, 9.785], [3.227, 8.516, 6.567], [5.777, 1.273, 12.555], [4.411, 5.077, 12.845], [2.099, 10.433, 12.454], [3.613, 6.975, 6.239], [8.119, 2.114, 11.857], [4.518, 4.082, 9.905], [6.135, 9.835, 6.169], [8.657, 6.281, 10.043], [0.512, 7.299, 9.005], [9.776, 5.44, 12.174], [0.296, 9.447, 7.767], [5.799, 5.492, 6.544], [8.491, 2.562, 13.382], [1.476, 9.523, 10.215], [1.5, 0.227, 23.293], [5.335, 8.982, 22.813], [6.474, 7.216, 21.257], [0.131, 0.231, 24.765], [1.142, 7.278, 21.208], [9.337, 1.977, 24.393], [1.499, 7.227, 23.291], [9.337, 8.976, 24.395], [9.038, 1.99, 18.995], [6.55, 2.003, 19.136], [3.754, 10.026, 20.495], [9.126, 7.116, 16.917], [5.38, 7.23, 24.772], [2.607, 7.114, 18.837], [8.192, 0.227, 24.821], [5.331, 5.544, 20.678], [2.612, 1.977, 23.009], [0.05, 5.51, 20.716], [6.598, 3.798, 20.999], [3.477, 2.938, 14.675], [0.132, 7.23, 24.766], [8.191, 3.728, 24.82], [4.084, 8.976, 24.396], [6.748, 7.228, 23.298], [3.703, 1.808, 19.696], [0.084, 5.483, 22.808], [7.869, 0.314, 19.384], [7.86, 1.978, 23.009], [6.407, 0.296, 21.126], [3.842, 7.355, 17.366], [7.78, 3.67, 18.943], [1.499, 3.728, 23.292], [5.362, 8.865, 20.734], [8.191, 7.226, 24.822], [5.38, 0.229, 24.77], [7.86, 5.478, 23.008], [3.092, 10.464, 17.799], [5.357, 2.136, 20.742], [7.862, 8.977, 23.009], [5.38, 3.729, 24.772], [4.084, 5.477, 24.398], [9.178, 9.217, 18.958], [4.081, 3.857, 21.041], [4.085, 1.976, 24.398], [2.705, 3.657, 19.587], [5.797, 1.442, 15.556], [0.085, 8.982, 22.809], [5.334, 5.482, 22.814], [4.081, 7.305, 20.3], [0.131, 3.729, 24.764], [2.939, 3.728, 24.82], [4.125, 5.189, 18.948], [6.852, 5.726, 19.168], [5.441, 5.822, 17.47], [9.275, 3.947, 20.472], [6.749, 0.226, 23.298], [7.838, 0.352, 17.178], [1.272, 3.616, 21.153], [9.337, 6.971, 20.064], [2.94, 0.227, 24.82], [10.477, 8.952, 20.585], [0.084, 1.982, 22.807], [2.613, 8.978, 23.005], [6.627, 9.076, 19.198], [9.336, 5.477, 24.394], [6.748, 3.728, 23.298], [5.333, 1.983, 22.814], [10.333, 2.019, 20.6], [1.572, 8.934, 19.213], [2.939, 7.227, 24.819], [7.946, 7.594, 18.591], [2.612, 5.478, 23.007], [2.206, 2.846, 16.007], [2.628, 7.068, 13.251], [10.21, 5.736, 16.574], [4.977, 8.081, 15.355], [8.514, 1.175, 14.351], [7.458, 3.547, 14.074], [5.047, 5.718, 15.542], [10.088, 5.656, 14.7], [1.332, 1.846, 19.174], [1.55, 5.389, 19.348], [9.379, 4.626, 17.738], [2.508, 0.27, 19.373], [6.532, 7.429, 17.119], [9.203, 0.28, 20.916], [1.545, 1.272, 15.92], [4.089, 9.699, 14.049], [6.518, 4.049, 17.216], [0.859, 4.006, 15.999], [3.594, 8.671, 12.333], [3.057, 3.208, 17.529], [1.188, 6.504, 17.14], [7.267, 0.471, 15.518], [1.633, 4.647, 13.099], [5.69, 3.707, 15.137], [3.744, 1.26, 13.132], [6.842, 9.346, 15.055]]}, "structure_after_r2SCAN": {"cell_angstrom": [10.5, 10.5, 30.0], "elements": "O O Si Si O O O O O Si O O O Si Si Si O O Si O Si O O Si O Si O Si O O O O O O O Si Si O Si O Si Si Si O O O Si Si O Si O O O O Si O O Si O O O O O O Si O O O O O Si O Hf O O O O Hf Hf Hf O O O O O Hf O Hf O Hf O O O O Hf Hf O O Hf O O O Hf Hf Hf O O O O Hf O O Hf O O Hf Hf O O O O O O O O Hf O Hf O O O O Hf O O O Hf Hf O Hf O O Hf O W O W Tb O O O O O O O W O O O O O O Tb O O W O Tb Tb O", "tags": "01011100010100111110101100111011011000000010000101000001101110110101001122121222111121212111222212121112122211222112112212211112111212212221121211111111111111111111111111", "positions_angstrom": [[4.548, 9.423, 6.219], [9.9, 3.513, 9.274], [1.286, 8.733, 8.828], [0.695, 2.594, 9.646], [5.587, 7.557, 12.845], [3.628, 1.664, 10.911], [8.358, 1.677, 8.389], [8.595, 7.397, 7.683], [8.01, 4.345, 7.494], [4.466, 5.608, 10.018], [7.079, 8.586, 5.73], [10.087, 9.982, 11.968], [4.397, 6.359, 8.606], [4.321, 5.8, 7.11], [8.778, 6.289, 11.694], [6.995, 1.2, 11.396], [9.024, 8.86, 9.824], [10.399, 3.18, 13.18], [0.418, 4.713, 13.203], [0.946, 1.65, 8.371], [9.352, 7.433, 9.102], [2.76, 8.645, 8.141], [6.385, 1.306, 9.861], [5.977, 6.126, 12.264], [8.089, 6.135, 5.503], [7.242, 4.876, 6.15], [8.716, 7.826, 12.203], [3.522, 2.721, 9.743], [1.89, 0.315, 20.802], [6.336, 0.711, 5.247], [5.83, 6.172, 10.65], [3.281, 6.156, 11.062], [6.229, 2.314, 7.287], [7.5, 5.605, 12.438], [0.605, 1.552, 10.88], [0.662, 1.818, 6.761], [0.393, 9.435, 6.154], [3.767, 2.085, 8.221], [6.037, 2.273, 5.689], [2.039, 2.406, 6.185], [8.977, 3.139, 7.958], [6.831, 1.205, 8.287], [0.969, 0.062, 11.382], [0.237, 0.528, 5.855], [6.647, 10.227, 7.666], [4.456, 2.57, 5.548], [3.451, 2.866, 6.804], [8.79, 9.227, 11.393], [1.895, 8.942, 5.712], [3.243, 5.647, 12.667], [9.952, 2.892, 6.676], [6.951, 3.549, 5.178], [3.434, 4.455, 7.086], [9.718, 8.455, 5.56], [8.378, 7.651, 6.095], [7.475, 10.132, 11.544], [2.04, 3.47, 9.801], [3.227, 8.516, 6.567], [5.948, 1.554, 12.546], [4.799, 5.039, 12.805], [2.134, 10.41, 12.464], [3.613, 6.975, 6.239], [8.336, 2.127, 11.705], [4.521, 4.012, 9.891], [6.135, 9.835, 6.169], [8.748, 6.285, 10.068], [0.512, 7.299, 9.005], [10.161, 5.545, 12.054], [0.296, 9.447, 7.767], [5.799, 5.492, 6.544], [8.893, 2.534, 13.186], [1.516, 9.501, 10.225], [2.182, 0.369, 23.015], [6.017, 9.123, 22.536], [7.162, 7.348, 20.984], [0.814, 0.373, 24.488], [1.839, 7.417, 20.91], [10.019, 2.119, 24.115], [2.181, 7.369, 23.014], [10.019, 9.117, 24.118], [9.665, 2.129, 18.722], [7.166, 2.108, 18.854], [4.429, 10.068, 20.074], [9.813, 7.314, 16.657], [6.062, 7.372, 24.494], [3.267, 7.218, 18.6], [8.874, 0.369, 24.544], [5.996, 5.692, 20.402], [3.294, 2.119, 22.731], [0.698, 5.639, 20.441], [7.277, 3.91, 20.714], [3.893, 3.036, 14.508], [0.814, 7.372, 24.488], [8.874, 3.87, 24.542], [4.766, 9.118, 24.119], [7.43, 7.369, 23.02], [4.266, 1.911, 19.588], [0.766, 5.625, 22.531], [8.531, 0.434, 19.116], [8.542, 2.119, 22.732], [7.067, 0.422, 20.855], [4.482, 7.513, 17.13], [8.39, 3.794, 18.711], [2.181, 3.869, 23.014], [6.04, 8.989, 20.464], [8.873, 7.368, 24.545], [6.062, 0.371, 24.493], [8.543, 5.62, 22.731], [3.758, 10.702, 17.47], [6.011, 2.253, 20.47], [8.544, 9.118, 22.732], [6.062, 3.871, 24.494], [4.766, 5.618, 24.12], [9.842, 9.343, 18.716], [4.776, 4.005, 20.763], [4.767, 2.118, 24.121], [3.386, 3.796, 19.335], [6.321, 1.491, 15.523], [0.767, 9.123, 22.532], [6.016, 5.624, 22.537], [4.756, 7.414, 20.06], [0.814, 3.87, 24.486], [3.621, 3.87, 24.542], [4.753, 5.339, 18.673], [7.506, 5.852, 18.921], [6.105, 5.943, 17.194], [9.95, 4.057, 20.236], [7.431, 0.368, 23.021], [8.458, 0.33, 16.932], [1.952, 3.729, 20.879], [10.009, 7.113, 19.82], [3.622, 0.369, 24.543], [11.144, 9.083, 20.309], [0.766, 2.124, 22.529], [3.295, 9.119, 22.728], [7.295, 9.194, 18.934], [10.018, 5.619, 24.116], [7.43, 3.87, 23.02], [6.015, 2.124, 22.536], [10.996, 2.156, 20.318], [2.215, 9.086, 18.893], [3.621, 7.369, 24.541], [8.597, 7.714, 18.323], [3.294, 5.619, 22.73], [2.724, 2.878, 15.9], [2.984, 6.978, 13.516], [10.833, 5.879, 16.373], [5.33, 8.123, 15.041], [8.954, 1.128, 14.099], [7.979, 3.522, 14.009], [5.634, 5.818, 15.288], [10.577, 5.614, 14.538], [1.94, 1.934, 18.843], [2.2, 5.5, 19.09], [9.993, 4.854, 17.597], [3.138, 0.378, 19.052], [7.205, 7.518, 16.872], [9.876, 0.421, 20.647], [2.056, 1.313, 15.662], [4.328, 9.708, 13.802], [7.129, 4.159, 16.986], [1.423, 4.078, 15.925], [3.518, 8.601, 12.235], [3.758, 3.231, 17.326], [1.855, 6.607, 16.883], [7.739, 0.48, 15.332], [2.029, 4.6, 12.918], [6.138, 3.72, 14.929], [3.872, 1.256, 13.058], [7.167, 9.406, 14.831]]}, "notes_on_the_results": {"known_limit": "Where our DFT code holds a lanthanide's 4f shell in the core, it uses pslibrary's PAW files with an added f projector. That projector was set by agreement with VASP, so a repeat in VASP isn't wholly independent. "}, "run_times": ["melt and quench of 2 cells with the learned potential PET-MAD, 64 runs (170 atoms): 2,822 to 5,839 s each on 4 vCPUs (AMD EPYC, Intel Xeon).", "r²SCAN relaxation in our DFT code, 128 runs (170 atoms): 163 to 1,241 s each on 16 vCPUs (AMD EPYC, Intel Xeon).", "HSE06 single point in our DFT code, 3 runs (170 atoms): 606 to 1,069 s each on 16 vCPUs (AMD EPYC, Intel Xeon)."]}